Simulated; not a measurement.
{"formula": "Sr4SbAsO", "space_group": "I4mm", "property": "point defect", "of": {"defect": "As vacancy"}, "method": {"name": "DD-RSH-CAM supercell at one k-point, with the atoms held where r²SCAN+rVV10 left them after a search in PBEsol, and corrected for its size", "program": "VASP 6.6.1, with our DFT code for the band gap and the permittivities, and pydefect 0.10.1 for the correction", "known_error": "Seven anion vacancies' levels were 0.2 eV from measured ones on average."}, "notes": ["Charges from +3 to −1 were calculated, in a supercell of 56 atoms whose images lie 9.7 Å apart. There, at one mean-value k-point, away from Γ, VASP relaxed twelve defect structures with PBEsol, and then, with r²SCAN+rVV10, the best at each charge that the defect held. A relaxation stops, often at its first step in the second functional, once it is predicted to gain under 4 meV more in the first or 8 meV in the second, and that gain is counted. One that runs out of steps may have up to 50 meV left. The size correction (after Kumagai and Oba) uses a static permittivity of 14 to 21 by axis.", "The remaining notes are on the crystal's structure and ground state.", "The gap in r²SCAN+rVV10 is typically 20 to 30% too narrow, by our tests.", "With spin–orbit coupling a gap in r²SCAN+rVV10 is usually too narrow, so it needn't be nearer the real one than the gap without."], "caution": "Some of these results are doubtful; see the notes after them.", "values": {"stable_charges": null, "transition_levels": null}, "structure": {"cell": {"a": 4.871, "c": 17.063}, "sites": [["Sr", "2a", 0, 0, 0], ["Sr", "2a", 0, 0, 0.3498], ["Sr", "4b", 0, 0.5, 0.1608], ["Sb", "2a", 0, 0, 0.8039], ["As", "2a", 0, 0, 0.5317], ["O", "2a", 0, 0, 0.1465]], "relaxed_in": "r²SCAN+rVV10", "starting_structure": "a calculated one, made by putting other elements into a structure from the Materials Project or the Crystallography Open Database and relaxing it with the learned potential PET-OMat"}, "ground_state": {"method": "r²SCAN+rVV10", "program": "our DFT code", "energy_above_hull_meV_per_atom": 0, "magnetic_order": "none"}, "notes_on_the_results": {"notes": ["VASP then ran DD-RSH-CAM on five of the defect's structures and on the perfect cell, with the atoms held. Those are the states that were stable in r²SCAN or might become so, and the hybrid hasn't tested any other charge. The valence-band top is the perfect cell's highest level, moved by r²SCAN's step from its k-point to the true top, and the gap of 2.0 eV is DD-RSH-CAM's by our DFT code. These values leave out spin–orbit coupling, which narrows the ground state's gap by 0.13 eV. DD-RSH-CAM's share of exact exchange falls from 100% at short range to 14% at long range, which is the inverse of the crystal's electronic permittivity, and is half way between at 0.4 Å.", "Its levels in DD-RSH-CAM aren't settled, since not every run finished soundly.", "Counting from the valence-band top, the study from r²SCAN+rVV10's energies, in HSE06's gap of 1.7 eV, has (+3/+2) at 0.05 eV; (+2/+1) at 0.86 eV; (+1/0) shallow, about 0.011 eV from the conduction-band bottom by a hydrogen-like model. That puts (+3/+2) 1.69 eV and (+2/+1) 0.88 eV below HSE06's conduction-band bottom.", "These further numbers aren't settled. By DD-RSH-CAM's own states, at +3, +2, +1 and 0, (+3/+2) lies 0.30 eV above the valence-band top, and (+2/+1) lies 0.86 eV below the conduction-band bottom."]}, "run_times": {"this_property": ["Our DFT code, r²SCAN DFPT permittivity and Born charges with their ground state (7 atoms, 72 k-points, 486-point k-mesh for the density and further k-points of its own for the field's response): 2.5 min on 4 vCPUs (AMD EPYC).", "Our DFT code, RPA@r²SCAN dielectric matrix at one q-point with its ground state (7 atoms, 9 k-points, 844 empty bands, 150 eV screening cutoff): 44 s on 16 vCPUs (Intel Xeon).", "Our DFT code, DD-RSH-CAM single point (7 atoms, 72 k-points): 34 s on 16 vCPUs (Intel Xeon).", "Our DFT code, r²SCAN single point, 2 runs (7 atoms): 9 s (75 k-points) and 14 s (243 k-points) on 4 vCPUs (AMD EPYC).", "Our DFT code, r²SCAN single point with band energies, 6 runs (7 atoms, 75 k-points): from 7 s (bands at 6 k-points) to 19 s (bands at 50 k-points) on 4 vCPUs (AMD EPYC), summing to 62 s.", "Our DFT code, HSE06 single point (7 atoms, 72 k-points): 33 s on 16 vCPUs (AMD EPYC).", "Our DFT code, r²SCAN single point with band energies (7 atoms, 147 k-points, bands at 4 k-points): 13 s on 4 vCPUs (Intel Xeon).", "Our DFT code, r²SCAN DFPT Γ-point phonons, permittivity and Born charges with their ground state (7 atoms, 72 k-points, 576-point k-mesh for the density and further k-points of its own for the field's response): 1.9 min on 16 vCPUs (Intel Xeon).", "pydefect, finite-size charge corrections, 16 runs: 2 to 3 s each on 4 vCPUs, summing to 35 s.", "Its runs, timed or not, include those on the perfect crystal, and the semilocal search for the defect's structures."]}}